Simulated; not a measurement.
{"formula": "SrIn3Al", "space_group": "I4mm", "property": "electric field gradients and quadrupole couplings", "method": {"name": "r²SCAN", "program": "dft", "known_error": "In our tests on 74 crystals, 83 quadrupole couplings of various elements lay typically 10% from the measured ones, and within 25% four times in five, though small ones can be far off."}, "notes": ["The gradients are for atoms at rest. Vzz is the tensor's principal value of largest size. A coupling is the size of eQVzz/h, for the isotope's tabulated quadrupole moment Q (Stone, IAEA, INDC(NDS)-0833, 2021). A site's number counts its element's sites in the structure's order.", "Spin–orbit coupling is left out, which can move the gradients at and beside In. In our tests it moved some heavy elements' by next to nothing, and Bi's in Bi₂Se₃ by over half.", "At Sr, In1 and In2, a coarser mesh of k-points may change the gradient by up to a quarter, or by 0.04 × 10²¹ V/m² where it is small."], "values": {"sites": {"Sr": {"Vzz_1e21_V_per_m2": 1.54, "asymmetry": 0.0, "isotope": "87Sr", "quadrupole_coupling_size_MHz": 11.4, "highest_NQR_line_MHz": 1.89}, "In1": {"Vzz_1e21_V_per_m2": -6.25, "asymmetry": 0.0, "isotope": "115In", "quadrupole_coupling_size_MHz": 117, "highest_NQR_line_MHz": 19.5}, "In2": {"Vzz_1e21_V_per_m2": -9.25, "asymmetry": 0.52, "isotope": "115In", "quadrupole_coupling_size_MHz": 173, "highest_NQR_line_MHz": 28.1}, "Al": {"Vzz_1e21_V_per_m2": -0.76, "asymmetry": 0.0, "Vzz_axis": "along c (towards a neighbouring In)", "isotope": "27Al", "quadrupole_coupling_size_MHz": 2.7, "highest_NQR_line_MHz": 0.81}}}, "structure": {"cell": {"a": 4.814, "c": 11.73}, "sites": [["Sr", "2a", 0, 0, 0], ["In", "2a", 0, 0, 0.3924], ["In", "4b", 0, 0.5, 0.2452], ["Al", "2a", 0, 0, 0.6194]], "relaxed_in": "r²SCAN", "starting_structure": "a calculated one from the Alexandria database"}, "ground_state": {"method": "r²SCAN", "program": "dft", "energy_above_hull_meV_per_atom": 24, "magnetic_order": "none"}, "notes_on_the_results": {"notes": ["By Löwdin's projections, Al's p orbital along the axis of Vzz holds 0.75 electrons, and the two across it 0.74 each on average. These counts move charge from anions to cations, so they compare only between sites with like neighbours, and to about 0.03 electron. In our tests an imbalance of under 0.2 electron followed the gradient poorly."]}, "run_times": {"this_property": ["r²SCAN single point with electric field gradients, 2 runs (5 atoms): 26 s (1,600 k-points) and 38 s (3,087 k-points) on 4 vCPUs (AMD EPYC).", "r²SCAN single point (5 atoms, 600 k-points): 15 s on 4 vCPUs (AMD EPYC).", "Together these used 5.3 vCPU-minutes."]}}